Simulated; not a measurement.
{"formula": "TiCrAlC", "space_group": "P-3m1", "property": "Bader charges", "method": {"name": "r²SCAN, with Bader's analysis of the density", "program": "our DFT code", "known_error": "In our tests on over 100 crystals, our DFT code's and VASP's mean charges of an element differed by 0.01 e in the median, and by about 0.3 e at most, in perchlorates, where our DFT code's match a calculation with all the electrons."}, "notes": ["Sites are numbered by element in the order of the structure's list, and are given only where an element's atoms differ by 0.05 e or more.", "A Bader charge is not an oxidation state: in a salt it's usually smaller, and in an alloy it also counts how the atoms share the space.", "Our own script averages the atoms' charges, and gives any maximum of the density on a bond between two like atoms of a non-metal or metalloid to those atoms.", "Electrons between the atoms, as in an electride, count as an atom's unless the density has a maximum there.", "The remaining notes are on the crystal's structure and ground state.", "r²SCAN puts the magnetic metals Cr, Fe and Co too low in energy beside many of their compounds, so one that has been made can seem unstable, most of all where that element is among its competing phases.", "r²SCAN can give a metal moments that are too large, or that the real one lacks, and can choose the wrong order."], "caution": "The crystal's structure or ground state is in some doubt; see the notes after the results.", "structure": {"cell": {"a": 2.961, "c": 13.175}, "sites": [["Ti", "2d", "1/3", "2/3", 0.0892], ["Cr", "2d", "1/3", "2/3", 0.4204], ["Al", "2d", "1/3", "2/3", 0.7363], ["C", "1a", 0, 0, 0], ["C", "1b", 0, 0, 0.5]], "relaxed_in": "r²SCAN", "starting_structure": "a calculated one from the Open Quantum Materials Database"}, "values": {"mean_charges_e": {"Ti": 1.41, "Cr": 0.57, "Al": -0.2, "C": -1.78}, "charges_of_unlike_sites_e": {"C1": -2.01, "C2": -1.56}, "mean_basin_volumes_Å3": {"Ti": 9.8, "Cr": 11.7, "Al": 17.5, "C": 11.1}}, "ground_state": {"method": "r²SCAN", "program": "our DFT code", "energy_above_hull_meV_per_atom": 178, "magnetic_order": "antiferromagnetic"}, "notes_on_the_results": {"notes": ["The remaining notes are on the crystal's structure and ground state.", "In its magnetic order, a distortion strains the crystal by up to 0.6% and shifts atoms by up to 0.03 Å, which is averaged out in the structure that is given."]}, "run_times": {"this_property": ["Our DFT code, r²SCAN single point with Bader charges (16 atoms, 480 k-points, spin-polarised): 88 s on 16 vCPUs (Intel Xeon)."]}}